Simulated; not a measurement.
{"series": "SiH2Cl2* → SiH2Cl* + Cl*, on the clean faces of conductors", "what_changes": "the face", "about": "These values are gathered from the members' own records, and the series may have further members that aren't given here. A pair of members is compared in the methods that have both. The methods disagree on it if two put it in opposite orders, each by more than any stated margin, and it's otherwise too close to tell if one is within that margin. Signs are counted likewise. A percentage is null where the mean size is within the margin. Agreement between methods doesn't show that they're right.", "quantities": [{"quantity": "the reaction's energy, in eV", "methods_and_checks": ["Plane-wave PAW DFT. rev-vdW-DF2 made the structures and vibrations, from starts that learned potentials proposed, and r²SCAN+rVV10, optB88-vdW and RPBE are single points on those structures. optB88-vdW is close kin to rev-vdW-DF2, so their agreement shows little, and RPBE has no dispersion, so it binds large fragments too weakly. A star marks what is adsorbed. Each fragment is alone in its cell on a clean face, where a film that grows is crowded and rough. Energies are electronic, with no zero-point energy unless they say so. Against 9 binding energies of H, O and small molecules on Ru, Rh and Ir, derived from measurements, the mean absolute error was 0.33 eV (29% of the mean size) in rev-vdW-DF2, 0.49 (43%) in r²SCAN+rVV10, 0.33 (29%) in optB88-vdW and 0.29 (25%) in RPBE. In rev-vdW-DF2, all of them were too strong. RPBE's error is mostly that of NH₃ and two alkanes, which it binds too weakly or not at all. In rev-vdW-DF2, 7 differences between them of over 0.2 eV (0.61 on average) were 25% off, and 100% had the right sign. So rev-vdW-DF2 missed our pass mark (0.2 eV and 25%, with differences under 50% off and 85% right in sign). Trends between faces are barely tested. No measured case had a halogen, a precursor or a large ligand, or was on Mo or a compound."], "members": [{"member": "C49-TiSi₂(021)", "note": "SiH2Cl2* is taken as it lands from the gas, with no full bond from its Si to the slab. A form with one may be much lower, and may be the one in which it lands on another face.", "rev-vdW-DF2": -1.32, "r²SCAN+rVV10": -1.44, "optB88-vdW": -1.19, "RPBE": -0.82}, {"member": "C54-TiSi₂(111)", "rev-vdW-DF2": -0.31, "r²SCAN+rVV10": -0.25, "optB88-vdW": -0.33, "RPBE": -0.28}, {"member": "C54-TiSi₂(131)", "rev-vdW-DF2": -1.15, "r²SCAN+rVV10": -1.28, "optB88-vdW": -1.16, "RPBE": -1.25}, {"member": "CoSi(100)", "rev-vdW-DF2": -0.2, "r²SCAN+rVV10": -0.28, "optB88-vdW": -0.08, "RPBE": -0.05}, {"member": "CoSi₂(110)", "note": "SiH2Cl2* is taken as it lands from the gas, with no full bond from its Si to the slab. A form with one may be much lower, and may be the one in which it lands on another face.", "rev-vdW-DF2": -0.94, "r²SCAN+rVV10": -1.22, "optB88-vdW": -0.8, "RPBE": -0.64}, {"member": "CoSi₂(111)", "note": "SiH2Cl2* is taken as it lands from the gas, with no full bond from its Si to the slab. A form with one may be much lower, and may be the one in which it lands on another face.", "rev-vdW-DF2": -0.74, "r²SCAN+rVV10": -0.97, "optB88-vdW": -0.59, "RPBE": -0.4}, {"member": "CsCl-type RuSi(110)", "rev-vdW-DF2": 0.29, "r²SCAN+rVV10": 0.38, "optB88-vdW": 0.24, "RPBE": 0.38}, {"member": "Cu(111)", "rev-vdW-DF2": -0.44, "r²SCAN+rVV10": -0.57, "optB88-vdW": -0.48, "RPBE": -0.27}, {"member": "HfSi(210)", "rev-vdW-DF2": -0.52, "r²SCAN+rVV10": -0.52, "optB88-vdW": -0.59, "RPBE": -0.63}, {"member": "IrSi(011)", "note": "SiH2Cl2* is taken as it lands from the gas, with no full bond from its Si to the slab. A form with one may be much lower, and may be the one in which it lands on another face.", "rev-vdW-DF2": -1.77, "r²SCAN+rVV10": -2.05, "optB88-vdW": -1.59, "RPBE": -1.56}, {"member": "MnP-type RhSi(011)", "note": "SiH2Cl2* is taken as it lands from the gas, with no full bond from its Si to the slab. A form with one may be much lower, and may be the one in which it lands on another face.", "rev-vdW-DF2": -1.46, "r²SCAN+rVV10": -1.58, "optB88-vdW": -1.33, "RPBE": -1.24}, {"member": "Mo(110)", "rev-vdW-DF2": -0.94, "r²SCAN+rVV10": -1.01, "optB88-vdW": -0.93, "RPBE": -0.88}, {"member": "Mo(111)", "rev-vdW-DF2": -2.18, "r²SCAN+rVV10": -2.46, "optB88-vdW": -2.05, "RPBE": -2.0}, {"member": "Mo(321)", "note": "SiH2Cl2* is taken as it lands from the gas, with no full bond from its Si to the slab. A form with one may be much lower, and may be the one in which it lands on another face.", "rev-vdW-DF2": -3.46, "r²SCAN+rVV10": -3.81, "optB88-vdW": -3.27, "RPBE": -3.41}, {"member": "Mo₃Si(110)", "rev-vdW-DF2": 0.11, "r²SCAN+rVV10": 0.23, "optB88-vdW": 0.04}, {"member": "Mo₅Si₃(110)", "rev-vdW-DF2": -0.91, "r²SCAN+rVV10": -0.88, "optB88-vdW": -0.99, "RPBE": -0.8}, {"member": "NbSi₂(10-12)", "rev-vdW-DF2": -0.71, "r²SCAN+rVV10": -0.79, "optB88-vdW": -0.64, "RPBE": -0.6}, {"member": "NiSi(010)", "r²SCAN+rVV10": 0.0, "optB88-vdW": -0.05, "RPBE": -0.28}, {"member": "NiSi(111)", "note": "SiH2Cl2* is taken as it lands from the gas, with no full bond from its Si to the slab. A form with one may be much lower, and may be the one in which it lands on another face.", "rev-vdW-DF2": -1.33, "r²SCAN+rVV10": -1.51, "optB88-vdW": -1.31, "RPBE": -1.21}, {"member": "NiSi₂(111)", "note": "SiH2Cl2* is taken as it lands from the gas, with no full bond from its Si to the slab. A form with one may be much lower, and may be the one in which it lands on another face.", "rev-vdW-DF2": -0.87, "r²SCAN+rVV10": -1.01, "optB88-vdW": -0.86, "RPBE": -0.74}, {"member": "PtSi(011)", "note": "SiH2Cl2* is taken as it lands from the gas, with no full bond from its Si to the slab. A form with one may be much lower, and may be the one in which it lands on another face.", "rev-vdW-DF2": -1.33, "r²SCAN+rVV10": -1.58, "optB88-vdW": -1.27, "RPBE": -1.34}, {"member": "Rh(211)", "note": "SiH2Cl2* is taken as it lands from the gas, with no full bond from its Si to the slab. A form with one may be much lower, and may be the one in which it lands on another face. ", "rev-vdW-DF2": -2.21, "r²SCAN+rVV10": -2.47, "optB88-vdW": -2.05, "RPBE": -2.17}, {"member": "ScSi(010)", "rev-vdW-DF2": -0.84, "r²SCAN+rVV10": -0.85, "optB88-vdW": -0.85, "RPBE": -0.76}, {"member": "TaSi₂(10-12)", "rev-vdW-DF2": -0.64, "r²SCAN+rVV10": -0.75, "optB88-vdW": -0.57, "RPBE": -0.5}, {"member": "TiSi(210)", "rev-vdW-DF2": -0.32, "r²SCAN+rVV10": -0.29, "optB88-vdW": -0.39, "RPBE": -0.41}, {"member": "Ti₅Si₃(0001)", "note": "SiH2Cl2* has no spin in r²SCAN+rVV10, which would make the slab a stronger magnet. Its energy includes rev-vdW-DF2's change with spin less the clean slab's, of -0.01 eV. SiH2Cl2* had the program's warning on its electronic state: unconfirmed state. Cl* has no spin in r²SCAN+rVV10, which would make the slab a stronger magnet. Its energy includes rev-vdW-DF2's change with spin less the clean slab's, of -0.03 eV. Cl* had the program's warning on its electronic state: unconfirmed state. SiH2Cl* has no spin in r²SCAN+rVV10, which would make the slab a stronger magnet. Its energy includes rev-vdW-DF2's change with spin less the clean slab's, of -0.01 eV. SiH2Cl* had the program's warning on its electronic state: unconfirmed state.", "rev-vdW-DF2": -1.69, "r²SCAN+rVV10": -1.73, "optB88-vdW": -1.67, "RPBE": -1.35}, {"member": "W(110)", "rev-vdW-DF2": -0.81, "r²SCAN+rVV10": -0.9, "optB88-vdW": -0.77, "RPBE": -0.74}, {"member": "ZrSi₂(021)", "note": "SiH2Cl2* is taken as it lands from the gas, with no full bond from its Si to the slab. A form with one may be much lower, and may be the one in which it lands on another face.", "rev-vdW-DF2": -1.54, "r²SCAN+rVV10": -1.68, "optB88-vdW": -1.47, "RPBE": -1.26}, {"member": "tetragonal WSi₂(112)", "note": "SiH2Cl2* is taken as it lands from the gas, with no full bond from its Si to the slab. A form with one may be much lower, and may be the one in which it lands on another face.", "rev-vdW-DF2": -1.27, "r²SCAN+rVV10": -1.41, "optB88-vdW": -1.26, "RPBE": -1.24}, {"member": "δ-Ni₂Si(100)", "rev-vdW-DF2": -0.55, "r²SCAN+rVV10": -0.66, "optB88-vdW": -0.45, "RPBE": -0.37}]}, {"quantity": "the barrier, as the rise from the reactants to the highest of them, the top and the products, in eV", "methods_and_checks": ["Plane-wave PAW DFT. rev-vdW-DF2 made the structures and vibrations, from starts that learned potentials proposed, and r²SCAN+rVV10, optB88-vdW and RPBE are single points on those structures. optB88-vdW is close kin to rev-vdW-DF2, so their agreement shows little, and RPBE has no dispersion, so it binds large fragments too weakly. A star marks what is adsorbed. Each fragment is alone in its cell on a clean face, where a film that grows is crowded and rough. Energies are electronic, with no zero-point energy unless they say so. Against 15 barriers of small molecules on Ru, Rh, Ir and NiAl, derived from measurements (three are those of functionals that match molecular beams, one of them RPBE), the mean absolute error was 0.41 eV (46% of the mean size) in rev-vdW-DF2, 0.50 (55%) in r²SCAN+rVV10, 0.35 (39%) in optB88-vdW and 0.16 (18%) in RPBE. On average rev-vdW-DF2 put the 7 from the gas 0.56 eV (77%) too low, the 5 splittings on the surface 0.29 eV (31%) too low and the 3 recombinations 0.28 eV (22%) too high. In rev-vdW-DF2, 29 differences between them of over 0.2 eV (0.87 on average) were 58% off, and 86% had the right sign. So rev-vdW-DF2 missed our pass mark (0.2 eV and 25%, with differences under 50% off and 85% right in sign). RPBE met it. Trends between faces are barely tested. No measured case had a halogen, a precursor or a large ligand, or was on Mo or a silicide."]}]}